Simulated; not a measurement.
{"material": "amorphous Al₀.₇Si₀.₃O₀.₃₇N₀.₈₆ on GaN", "family": "amorphous insulators on GaN and silicon carbide", "design": {"channel": "GaN", "host": "Al", "guest": "Si", "share": 0.3, "nitrogen": 0.7}, "what": "band alignment of amorphous Al₀.₇Si₀.₃O₀.₃₇N₀.₈₆ on GaN(0001)", "method": "The line-up is the mean of 10 stacks in r²SCAN, and the insulator's edges are the median of 6 vibrating cells in dielectric-dependent PBE0. All were quenched with the learned potential PET-MAD. The channel's edges are HSE06's, with spin–orbit coupling. The code is our DFT code, but for the channel's lattice and spin–orbit shift and the permittivity, which are VASP's. The interfaces are abrupt, with no interlayer. A stack has a gap if r²SCAN gives it over 0.3 eV at its one k-point. The others are averaged in, and the barriers are unsound if they are the majority. VASP is version 6.6.1, in our patched build r9 for the channel, and our patched build r10 for the permittivity. Stacks and cells of the glass are tested by their structures, with limits of our own, and those that fail are left out of the means. A stack fails if no chain of bonds leads through its insulator, if it holds a molecule of N₂, or if it partly crystallised. A cell of the glass fails for either of the last two reasons, and also counts as partly crystallised if neighbouring cations' bond-order vectors q₆ overlap by over 0.5 on average. One with a bond between two anions is also run in r²SCAN on 2×2×2 k-points, and fails unless it has a gap of at least 0.5 eV there. Any that fail several tests are counted under only one. The method's own check against measurements was made without these tests. PET-MAD gives forces in two ways, as the gradient of its energy and by a quicker direct prediction, which needn't agree with it. The glass alone was quenched with the gradient. The stacks, and the glasses in the method's own check against measurements, were quenched with the direct forces. On average, the middles of the stacks' films are 96% as dense as the glass. In 2 of the 10 stacks that count, the film has a bond between two anions. The optical permittivity is from r²SCAN in VASP.", "check_against_measurements": {"summary": "Barriers for holes were compared with 18 photoemission values from three groups, mostly of simple oxides on GaN. A change of insulator within one group's values was 0.63 eV off, against 1.03 eV for predicting no change, but among the metal oxides alone it was hardly better than predicting no change. Barriers for electrons failed the same check (1.6 eV off, no better than no change), and oxynitrides, the interface's own dipole and the other properties are unchecked.", "properties": {"barrier for holes": {"bar": "missed, with an error in a change of 0.63 eV, where 0.5 was allowed and predicting no change gives 1.03", "least_change_taken_as_resolved": "0.65 eV"}}, "failed": {"barrier for electrons": "an error in a change of 1.63 eV, against a bar of 0.50 and 1.60 for predicting no change"}}, "known_limit": "Against 12 measured cases on GaN and SiC, ten of this method's conduction edges were within about 0.8 eV, as often high as low. MgO's was about 3 eV too low, and that of an oxide of Al and Ti 1.5 eV too high. So a change in the barrier for electrons between insulators was no better than predicting none.", "caveats": ["By our own rule, a cell is partly crystallised if its cations' strongest Bragg peak is over half a perfect crystal's. Glassy ones have 0.15 to 0.4 of it, and some lie between.", "The hybrid's gaps of these glasses can miss those of real films by about 2 eV either way. Silica's is 9.9 eV against a measured 8.9 (Afanas'ev and Stesmans, 2000), and MgO's barriers on GaN are 2.3 eV for holes and 0.1 for electrons, against a measured 1.2 and 2.8 (Supardan and colleagues, 2019)."], "percent_of_stacks_with_a_gap": 60.0, "channel_gap_ev": 3.154, "values": {"electron_barrier_ev": 1.636, "hole_barrier_ev": -0.119, "insulator_gap_ev": 4.671, "density_g_cm3": 2.993, "optical_permittivity": 3.777}, "standard_errors_of_sampling": {"electron_barrier_ev": 0.216, "hole_barrier_ev": 0.212, "insulator_gap_ev": 0.055, "density_g_cm3": 0.026, "optical_permittivity": 0.027}, "tests_of_the_structures": {"stacks": {"calculated": 10, "passed": 10}, "cells_of_the_glass": {"calculated": 6, "passed": 6}}, "definitions": "The barrier for holes is the channel's valence edge less the insulator's, and that for electrons is the insulator's conduction edge less the channel's. By our own rule, the glass's valence edge passes over one filled level for every 20 anions, which in oxides usually puts it 0.2 to 0.7 eV under the highest, and with nitrogen can put it further. Its conduction edge passes over up to as many empty levels that are spread over fewer than ten atoms.", "run_times": ["r²SCAN and HSE06 on the channel's crystal in our DFT code (4 atoms): 11 s on 16 vCPUs (Intel Xeon).", "melt and quench of the insulator on the channel with PET-MAD, 10 runs (317 atoms): 790 to 1,867 s each on 16 vCPUs (AMD EPYC, Intel Xeon).", "r²SCAN relaxation of the stack in our DFT code, 10 runs (407 atoms): 288 to 998 s each on 16 vCPUs (AMD EPYC, Intel Xeon).", "melt, quench and vibrations of the glass with PET-MAD, on its energy's gradient, 6 runs (133 atoms): 2,555 to 2,663 s each on 4 vCPUs (Intel Xeon).", "r²SCAN relaxation of the glass in our DFT code, 6 runs (133 atoms): 135 to 362 s each on 16 vCPUs (AMD EPYC, Intel Xeon).", "levels of the glass in our DFT code, once with HSE06 and twice with dielectric-dependent PBE0, 6 runs (133 atoms): 129 to 363 s each on 16 vCPUs (AMD EPYC, Intel Xeon)."]}